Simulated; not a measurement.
{"material": "amorphous Nb₀.₉Si₀.₁O₂.₄₅ on GaN", "family": "amorphous insulators on GaN and silicon carbide", "design": {"channel": "GaN", "host": "Nb", "guest": "Si", "share": 0.1, "nitrogen": 0}, "what": "one cell of amorphous Nb₀.₉Si₀.₁O₂.₄₅", "formula": "Nb26O71Si3", "method": "Quenched from the melt with the learned potential PET-MAD, which also gave the vibrations, and relaxed with its cell in r²SCAN (our DFT code). The gap with vibrations is from one snapshot, so its difference from the gap at rest is noisy. A gap is at Γ. It passes over one filled level for every 20 anions, and up to as many empty ones that are spread over fewer than ten atoms. The number of empty levels that are passed over is 0 in r²SCAN, 0 in HSE06, and in dielectric-dependent PBE0 0 at rest and 3 in the snapshot. So those four gaps may not all end on the same level. With no empty level passed over in each, and the same filled ones, the gaps would be 3.41, 4.45, 5.14 and 4.46 eV. Our DFT code is version 0.2.0, and VASP is version 6.6.1, in our patched build r10. PET-MAD gives forces in two ways, as the gradient of its energy and by a quicker direct prediction, which needn't agree with it. This cell was quenched with the gradient, and the glasses in the method's own check against measurements with the direct forces. The optical permittivity is from r²SCAN in VASP.", "check_against_measurements": {"summary": "Barriers for holes were compared with 18 photoemission values from three groups, mostly of simple oxides on GaN. A change of insulator within one group's values was 0.63 eV off, against 1.03 eV for predicting no change, but among the metal oxides alone it was hardly better than predicting no change. Barriers for electrons failed the same check (1.6 eV off, no better than no change), and oxynitrides, the interface's own dipole and the other properties are unchecked.", "properties": {"barrier for holes": {"bar": "missed, with an error in a change of 0.63 eV, where 0.5 was allowed and predicting no change gives 1.03", "least_change_taken_as_resolved": "0.65 eV"}}, "failed": {"barrier for electrons": "an error in a change of 1.63 eV, against a bar of 0.50 and 1.60 for predicting no change"}}, "known_limit": "Against 12 measured cases on GaN and SiC, ten of this method's conduction edges were within about 0.8 eV, as often high as low. MgO's was about 3 eV too low, and that of an oxide of Al and Ti 1.5 eV too high. So a change in the barrier for electrons between insulators was no better than predicting none.", "caveats": ["By our own rule, a cell is partly crystallised if its cations' strongest Bragg peak is over half a perfect crystal's. Glassy ones have 0.15 to 0.4 of it, and some lie between.", "The hybrid's gaps of these glasses can miss those of real films by about 2 eV either way. Silica's is 9.9 eV against a measured 8.9 (Afanas'ev and Stesmans, 2000), and MgO's barriers on GaN are 2.3 eV for holes and 0.1 for electrons, against a measured 1.2 and 2.8 (Supardan and colleagues, 2019)."], "quench_ps": 13.8, "partly_crystallised": false, "density_g_cm3": 3.993, "optical_permittivity_zz": 4.138, "gap_ev": {"r2scan": 3.408, "hse06": 4.446, "dielectric_dependent_pbe0": 5.138, "dielectric_dependent_pbe0_with_vibrations": null}, "cations": {"Nb": {"anions_around": 5.423, "median_bond_angstrom": 1.943}, "Si": {"anions_around": 4.0, "median_bond_angstrom": 1.614}}, "largest_force_left_ev_angstrom": 0.036, "structure_from_learned_potential": {"lattice_angstrom": [[11.656, 0.0, 0.0], [0.0, 11.656, 0.0], [0.0, 0.0, 11.656]], "sites_fractional": [["Nb", 0.7163, 0.686, 0.6473], ["Nb", 0.6016, 0.6704, 0.2194], ["Nb", 0.841, 0.3436, 0.2751], ["Si", 0.1555, 0.419, 0.336], ["Si", 0.0878, 0.3358, 0.8987], ["O", 0.0545, 0.2808, 0.6219], ["O", 0.9629, 0.8522, 0.7895], ["Nb", 0.7539, 0.3862, 0.5914], ["O", 0.4937, 0.5402, 0.1719], ["O", 0.0457, 0.9874, 0.3725], ["O", 0.0184, 0.8382, 0.1212], ["O", 0.4522, 0.7385, 0.2849], ["O", 0.4507, 0.3598, 0.0296], ["Nb", 0.3931, 0.4184, 0.1901], ["O", 0.2839, 0.4637, 0.3066], ["O", 0.1148, 0.6127, 0.1457], ["O", 0.5909, 0.3109, 0.5649], ["O", 0.7921, 0.9549, 0.4413], ["O", 0.2999, 0.1846, 0.615], ["O", 0.8039, 0.665, 0.5077], ["O", 0.6755, 0.3141, 0.2301], ["O", 0.0661, 0.4428, 0.9871], ["Nb", 0.0236, 0.6984, 0.7264], ["O", 0.3467, 0.6271, 0.6615], ["Nb", 0.5041, 0.4042, 0.8923], ["O", 0.462, 0.3203, 0.7577], ["Nb", 0.9408, 0.5884, 0.4546], ["Nb", 0.0914, 0.7479, 0.2304], ["O", 0.7178, 0.744, 0.8274], ["O", 0.5618, 0.163, 0.1033], ["O", 0.5354, 0.7487, 0.0196], ["O", 0.2648, 0.0732, 0.0658], ["O", 0.1876, 0.3651, 0.8035], ["O", 0.6352, 0.1141, 0.326], ["O", 0.3731, 0.5082, 0.8627], ["Si", 0.1317, 0.4778, 0.104], ["Nb", 0.668, 0.9549, 0.3419], ["O", 0.662, 0.8359, 0.2331], ["O", 0.6383, 0.9614, 0.8438], ["O", 0.087, 0.4014, 0.214], ["Nb", 0.1936, 0.291, 0.5597], ["O", 0.3685, 0.2439, 0.1961], ["O", 0.5169, 0.0885, 0.707], ["O", 0.8481, 0.0604, 0.7818], ["O", 0.228, 0.8132, 0.2878], ["Nb", 0.6927, 0.2489, 0.0702], ["Nb", 0.9505, 0.1729, 0.7184], ["Nb", 0.6489, 0.6725, 0.9588], ["O", 0.6526, 0.3223, 0.9367], ["O", 0.5362, 0.9109, 0.4166], ["Nb", 0.7869, 0.9111, 0.7963], ["O", 0.1722, 0.2935, 0.4001], ["O", 0.4882, 0.369, 0.334], ["Nb", 0.4646, 0.2107, 0.6277], ["O", 0.8828, 0.49, 0.3158], ["O", 0.3984, 0.9951, 0.256], ["O", 0.9403, 0.1033, 0.5635], ["O", 0.5958, 0.5377, 0.8903], ["O", 0.0817, 0.0994, 0.7841], ["Nb", 0.476, 0.9895, 0.845], ["Nb", 0.0284, 0.8451, 0.9466], ["O", 0.4717, 0.1706, 0.4691], ["O", 0.9218, 0.2174, 0.3372], ["O", 0.7409, 0.3326, 0.4262], ["O", 0.3368, 0.8419, 0.5049], ["O", 0.7742, 0.8548, 0.6532], ["Nb", 0.8751, 0.0096, 0.0793], ["O", 0.7752, 0.1168, 0.0189], ["Nb", 0.5863, 0.2643, 0.3903], ["O", 0.6564, 0.6042, 0.3373], ["O", 0.1879, 0.8003, 0.6969], ["O", 0.4162, 0.856, 0.7817], ["O", 0.0151, 0.0425, 0.0223], ["O", 0.7183, 0.6342, 0.0985], ["O", 0.8078, 0.2733, 0.6826], ["O", 0.4638, 0.0013, 0.9994], ["O", 0.0888, 0.5037, 0.4209], ["O", 0.136, 0.578, 0.7534], ["O", 0.9725, 0.2931, 0.8354], ["Nb", 0.3334, 0.7823, 0.6569], ["Nb", 0.3824, 0.8588, 0.3485], ["Nb", 0.2681, 0.4963, 0.744], ["O", 0.8427, 0.0141, 0.2358], ["O", 0.1457, 0.2313, 0.969], ["O", 0.8911, 0.4578, 0.5454], ["O", 0.267, 0.4584, 0.0884], ["O", 0.8866, 0.6355, 0.7358], ["O", 0.2794, 0.4203, 0.5953], ["O", 0.9845, 0.7104, 0.336], ["Nb", 0.1868, 0.0821, 0.9158], ["Nb", 0.404, 0.1017, 0.1351], ["O", 0.8478, 0.8839, 0.9746], ["Nb", 0.9223, 0.061, 0.4057], ["O", 0.1689, 0.9136, 0.9211], ["O", 0.0284, 0.6762, 0.5647], ["O", 0.575, 0.7242, 0.6184], ["O", 0.0566, 0.6996, 0.9133], ["O", 0.694, 0.5158, 0.6637], ["O", 0.3268, 0.0824, 0.8398], ["O", 0.8475, 0.3153, 0.1165]]}, "structure_after_r2scan": {"lattice_angstrom": [[11.104, -0.0, 0.016], [-0.0, 11.562, -0.103], [0.016, -0.103, 11.777]], "sites_fractional": [["Nb", 0.7153, 0.6803, 0.6574], ["Nb", 0.6163, 0.6715, 0.2137], ["Nb", 0.8399, 0.3415, 0.2706], ["Si", 0.1598, 0.4254, 0.3492], ["Si", 0.077, 0.3587, 0.9339], ["O", 0.0387, 0.2578, 0.6483], ["O", 0.977, 0.8467, 0.7738], ["Nb", 0.7378, 0.3781, 0.5834], ["O", 0.5162, 0.535, 0.1596], ["O", 0.028, 0.9438, 0.2965], ["O", 0.9943, 0.8398, 0.0979], ["O", 0.4541, 0.7234, 0.2851], ["O", 0.4402, 0.3488, 0.0328], ["Nb", 0.4082, 0.42, 0.1945], ["O", 0.2972, 0.4561, 0.3199], ["O", 0.1124, 0.6395, 0.1608], ["O", 0.5738, 0.3068, 0.557], ["O", 0.8008, 0.997, 0.4388], ["O", 0.2769, 0.1215, 0.5958], ["O", 0.7875, 0.6644, 0.5139], ["O", 0.6751, 0.3048, 0.2155], ["O", 0.0614, 0.4741, 0.0106], ["Nb", 0.0374, 0.684, 0.7073], ["O", 0.3562, 0.5858, 0.6553], ["Nb", 0.4902, 0.4084, 0.8978], ["O", 0.4459, 0.3344, 0.7594], ["Nb", 0.9311, 0.5894, 0.4477], ["Nb", 0.0658, 0.7785, 0.2372], ["O", 0.7208, 0.7549, 0.8316], ["O", 0.5882, 0.146, 0.0775], ["O", 0.537, 0.7497, 0.0277], ["O", 0.2871, 0.1097, 0.0986], ["O", 0.1677, 0.3702, 0.8271], ["O", 0.5962, 0.1016, 0.2993], ["O", 0.3547, 0.5071, 0.8681], ["Si", 0.1346, 0.5044, 0.1253], ["Nb", 0.664, 0.9613, 0.3412], ["O", 0.6664, 0.8388, 0.2364], ["O", 0.637, 0.9803, 0.8332], ["O", 0.0889, 0.4186, 0.2269], ["Nb", 0.155, 0.211, 0.542], ["O", 0.4335, 0.2463, 0.2283], ["O", 0.4879, 0.1086, 0.7073], ["O", 0.8496, 0.0668, 0.7453], ["O", 0.2186, 0.8097, 0.3032], ["Nb", 0.7129, 0.2507, 0.052], ["Nb", 0.9418, 0.2037, 0.7682], ["Nb", 0.6537, 0.6763, 0.9581], ["O", 0.6553, 0.3274, 0.9301], ["O", 0.5397, 0.9065, 0.4258], ["Nb", 0.7872, 0.9209, 0.7849], ["O", 0.1572, 0.2989, 0.409], ["O", 0.51, 0.4108, 0.3462], ["Nb", 0.4279, 0.2233, 0.618], ["O", 0.8757, 0.4902, 0.3127], ["O", 0.4073, 0.968, 0.249], ["O", 0.0513, 0.091, 0.4851], ["O", 0.5918, 0.5414, 0.892], ["O", 0.0621, 0.1193, 0.8387], ["Nb", 0.4638, 0.0016, 0.8445], ["Nb", 0.0377, 0.8329, 0.9272], ["O", 0.436, 0.1881, 0.4562], ["O", 0.9349, 0.2103, 0.3149], ["O", 0.7354, 0.3065, 0.417], ["O", 0.349, 0.8033, 0.5095], ["O", 0.7658, 0.8513, 0.6473], ["Nb", 0.8928, 0.0079, 0.0806], ["O", 0.814, 0.1272, 0.9983], ["Nb", 0.5621, 0.2687, 0.3735], ["O", 0.6744, 0.6076, 0.3298], ["O", 0.2095, 0.7634, 0.7039], ["O", 0.4113, 0.8674, 0.7785], ["O", 0.0387, 0.0687, 0.0804], ["O", 0.7384, 0.643, 0.0913], ["O", 0.7988, 0.2843, 0.69], ["O", 0.4572, 0.9931, 0.0013], ["O", 0.091, 0.5196, 0.4278], ["O", 0.1303, 0.5449, 0.7032], ["O", 0.9449, 0.3203, 0.8828], ["Nb", 0.3657, 0.7479, 0.6569], ["Nb", 0.3815, 0.8417, 0.3532], ["Nb", 0.2719, 0.4595, 0.7329], ["O", 0.8192, 0.0233, 0.2225], ["O", 0.1377, 0.2571, 0.006], ["O", 0.8787, 0.4543, 0.5302], ["O", 0.2762, 0.4805, 0.1074], ["O", 0.8811, 0.6335, 0.7277], ["O", 0.2822, 0.3371, 0.6115], ["O", 0.9537, 0.7135, 0.3283], ["Nb", 0.1858, 0.1031, 0.9624], ["Nb", 0.4422, 0.0915, 0.1498], ["O", 0.8633, 0.9063, 0.9465], ["Nb", 0.9403, 0.0555, 0.3674], ["O", 0.1696, 0.9305, 0.9405], ["O", 0.0198, 0.6945, 0.5509], ["O", 0.5543, 0.7193, 0.6548], ["O", 0.0773, 0.6878, 0.8937], ["O", 0.6795, 0.5108, 0.655], ["O", 0.3183, 0.1083, 0.8673], ["O", 0.8609, 0.3284, 0.1135]]}, "notes_on_the_results": {"why_null": "Values of dielectric_dependent_pbe0_with_vibrations that aren't known to be sound are left out."}, "run_times": ["r²SCAN and HSE06 on the channel's crystal in our DFT code (4 atoms): 11 s on 16 vCPUs (Intel Xeon).", "melt and quench of the insulator on the channel with PET-MAD, 10 runs (284 atoms): 726 to 4,429 s each on 16 vCPUs (AMD EPYC, Intel Xeon).", "r²SCAN relaxation of the stack in our DFT code, 10 runs (374 atoms): 495 to 721 s each on 16 vCPUs (AMD EPYC).", "melt, quench and vibrations of the glass with PET-MAD, on its energy's gradient, 6 runs (100 atoms): 3,051 to 4,441 s each on 4 vCPUs (AMD EPYC).", "r²SCAN relaxation of the glass in our DFT code, 6 runs (100 atoms): 142 to 610 s each on 16 vCPUs (AMD EPYC, Intel Xeon).", "levels of the glass in our DFT code, once with HSE06 and twice with dielectric-dependent PBE0, 6 runs (100 atoms): 265 to 625 s each on 16 vCPUs (AMD EPYC, Intel Xeon)."]}